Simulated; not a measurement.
{"material": "amorphous SiO₂/largely crystalline HfO₂ with an oxide layer of 50% Ba and 50% Sr", "family": "dipole layers between amorphous silica and largely crystalline hafnia", "design": {"dopant": "Ba", "codopant": "Sr", "share": 50}, "added_cations_1e14_per_cm2": {"Ba": 3.63, "Sr": 3.63}, "method": "Learned potentials made this structure. NEP89 quenched the two films, and PET-MAD relaxed them, and then, with every mass set to 25 u, melted the middle of the stack at 5000 K, held it at 3200 K for 4.5 ps, cooled it to 1400 K in 9 ps and then to 100 K, and relaxed it. r²SCAN at 500 eV (PAW, Γ point, dipole correction) then relaxed it for up to 12 steps, towards 0.12 eV/Å. Atoms tagged 0 stayed where the potentials put them, and those tagged 2 moved as one body. The undoped stacks' and crystalline oxides' values were calculated beforehand in the DFT code, with the same PAW files. A threshold shift is the vacuum step of a blank, which is the same stack with a layer of HfO₂, less this stack's.", "check_against_measurements": "This method missed its check: for six elements, differences between mean shifts were 0.32 V off, where 0.25 was allowed and predicting no change gives 0.44. That supports a large change's direction, and not its size. The other quantities are unchecked. No measured shift was compared for Ba. Measured with Sr alone, in other stacks: the most negative of five caps of unknown dose (Kirsch et al., Applied Physics Letters, 2008), whose shifts were 0.25 to 0.6 V in size (Sivasubramani et al., VLSI Symposium 2007).", "limits": "There is no silicon channel, gate metal or fixed charge, and the layer was put at the interface by hand. The potentials have no explicit long-range electrostatics. PET-MAD's energies favour large dipoles more than r²SCAN's do, so it probably exaggerates differences between layers. The slab's free faces can set its gap. The melt's height is fixed by an assumed volume for each oxide, which the added thickness mostly repeats.", "note": "This is one small glass. Its step scatters from glass to glass by 0.6 to 1.2 V, depending on the layer, so only the mean of many is a prediction. A state's shares are as the DFT code divides it among the atoms, and another division would give other shares.", "zero_of_the_shifts": "The blank only adds HfO₂ to HfO₂, which should shift nothing, yet its vacuum step lies 0.26 ± 0.05 V from that of the stack with no layer, for an unknown cause. So the zero of these shifts is unsure by about that much, and those from the blank were mostly more negative than the measured ones.", "threshold_shift_of_all_cells_V": {"mean": -1.174, "standard_error": 0.09, "cells": 127, "mean_from_the_stack_with_no_layer": -0.912}, "r2SCAN": {"vacuum_step_hafnia_less_silica_eV": -0.088, "slab_gap_eV": 3.684, "highest_filled_state_shares": {"O": 0.95, "Si": 0.0, "Hf": 0.05, "Ba": 0.0, "Sr": 0.0}, "lowest_empty_state_shares": {"O": 0.6, "Si": 0.37, "Hf": 0.0, "Ba": 0.02, "Sr": 0.01}, "threshold_shift_V": -1.178, "largest_force_left_eV_per_angstrom": 0.089, "dopants": {"Ba": {"effective_coordination_number": 5.31, "oxygen_bond_angstrom": 2.687, "share_of_its_oxygens_on_Si": 0.84, "share_of_its_oxygens_on_Hf": 0.32}, "Sr": {"effective_coordination_number": 4.94, "oxygen_bond_angstrom": 2.504, "share_of_its_oxygens_on_Si": 0.67, "share_of_its_oxygens_on_Hf": 0.5}}, "Si_O_Si_bridges": 39, "oxygens_on_one_Si": 18, "O_O_bonds": 0}, "structure_from_the_learned_potentials": {"cell_angstrom": [10.5, 10.5, 29.0], "elements": "O O Si O O O O O O Si Si O Si Si Si O O O Si O O O Si O O O Si Si O O Si O O O Si O Si O O Si O O O O O Si O Si O Si Si O O Si Si Si O O O O O Si O O O O Si Si O O O O Hf O O Hf Hf O O Hf O O O Hf O O O O O O O O O Hf O O O Hf Hf O O Hf O Hf O O Hf O Hf O Hf O O O Hf O Hf Hf O O O O O Hf Hf O Hf Hf Hf Hf O O O O O O Hf O O O O Hf O O Ba O Sr Ba Ba Sr Sr O O O O O Ba O O Sr", "tags": "0111101110000010111110111110000101101110001000100110001101101110110101012112212111112221121122221122211112222121211112222211211211111122112222221111111111111111", "positions_angstrom": [[4.499, 5.243, 7.917], [0.198, 3.544, 11.854], [5.99, 0.268, 13.913], [5.44, 7.395, 16.958], [10.281, 9.228, 12.067], [5.368, 9.921, 7.746], [7.996, 7.02, 10.872], [8.619, 1.98, 11.422], [10.406, 6.583, 11.909], [0.792, 3.009, 8.567], [7.914, 2.068, 6.293], [8.447, 5.785, 8.426], [2.76, 0.124, 5.552], [0.438, 2.083, 5.782], [7.79, 7.123, 9.216], [2.792, 8.955, 5.139], [3.473, 3.88, 11.431], [8.365, 8.494, 8.724], [5.062, 4.228, 11.63], [1.464, 4.154, 14.081], [1.055, 8.028, 9.884], [0.823, 3.657, 5.398], [2.676, 8.052, 10.201], [6.253, 0.997, 9.744], [5.417, 4.745, 16.644], [8.56, 4.602, 11.239], [0.891, 2.964, 13.199], [3.788, 9.513, 7.94], [1.086, 4.467, 7.848], [6.609, 2.054, 5.288], [2.963, 7.455, 5.97], [3.657, 6.778, 9.972], [4.731, 3.863, 5.662], [6.312, 9.226, 14.29], [4.946, 6.056, 9.255], [4.02, 1.155, 5.134], [2.751, 2.468, 11.062], [5.343, 4.991, 12.993], [2.325, 8.049, 11.853], [8.201, 5.135, 6.969], [9.337, 1.757, 5.54], [6.716, 5.608, 6.4], [2.053, 2.01, 12.468], [8.079, 3.522, 6.997], [2.84, 0.066, 7.172], [6.01, 0.874, 8.162], [6.142, 7.085, 8.973], [5.057, 2.26, 5.82], [9.622, 5.495, 6.199], [9.41, 3.247, 10.91], [5.462, 1.3, 11.141], [3.342, 8.028, 7.447], [1.396, 0.926, 5.092], [5.08, 5.308, 6.388], [1.841, 8.711, 17.823], [8.811, 6.086, 11.943], [7.493, 1.018, 7.483], [1.828, 7.483, 20.339], [3.9, 1.382, 10.726], [1.676, 6.366, 5.987], [5.538, 4.972, 10.294], [4.451, 6.091, 16.752], [9.872, 3.038, 9.353], [4.261, 6.503, 5.589], [3.395, 9.36, 9.535], [5.848, 2.776, 11.75], [0.707, 5.04, 6.336], [0.618, 8.002, 11.527], [0.707, 1.94, 7.364], [1.877, 2.58, 9.694], [5.08, 1.998, 7.433], [5.784, 0.168, 12.214], [9.096, 4.694, 22.369], [5.553, 10.14, 20.223], [3.594, 6.186, 15.384], [3.844, 2.107, 23.474], [7.344, 2.108, 23.476], [3.298, 8.348, 18.527], [5.593, 6.056, 23.849], [3.494, 6.644, 19.874], [3.921, 2.906, 18.292], [3.426, 5.686, 18.001], [9.207, 10.21, 20.043], [9.294, 9.182, 17.846], [0.34, 8.831, 22.093], [9.097, 3.252, 23.898], [3.844, 8.83, 22.09], [2.094, 8.816, 16.231], [9.012, 2.244, 20.083], [3.848, 6.108, 21.89], [9.007, 8.087, 16.261], [10.418, 2.004, 14.112], [7.338, 8.829, 22.091], [9.089, 9.943, 22.376], [7.342, 6.11, 21.89], [9.09, 0.808, 23.848], [7.304, 9.844, 18.22], [0.253, 6.415, 19.724], [5.592, 9.946, 22.379], [7.349, 3.58, 22.082], [2.093, 3.249, 23.892], [0.459, 0.894, 19.814], [5.671, 2.168, 20.02], [5.386, 9.059, 18.425], [9.088, 5.044, 20.266], [0.345, 6.11, 21.889], [5.597, 4.696, 22.367], [5.593, 0.811, 23.855], [0.341, 7.353, 23.479], [9.168, 3.703, 16.39], [3.843, 7.354, 23.479], [0.174, 2.362, 18.278], [9.088, 8.498, 23.903], [5.569, 7.466, 19.709], [9.049, 3.686, 18.632], [2.153, 4.969, 20.148], [7.303, 6.366, 19.846], [0.343, 2.107, 23.473], [2.092, 6.054, 23.845], [3.847, 3.578, 22.08], [2.092, 0.808, 23.846], [0.34, 0.859, 21.889], [0.317, 4.948, 18.264], [7.406, 0.998, 19.722], [7.339, 7.354, 23.48], [2.075, 2.275, 19.899], [10.366, 2.175, 16.181], [2.092, 9.941, 22.374], [5.759, 3.695, 18.577], [1.997, 3.626, 18.458], [8.903, 7.502, 19.301], [7.349, 2.482, 18.2], [1.841, 2.708, 16.475], [2.192, 10.374, 20.346], [3.85, 0.859, 21.892], [2.092, 8.497, 23.902], [3.877, 1.174, 19.782], [5.641, 4.92, 20.18], [7.34, 0.86, 21.892], [0.345, 3.579, 22.078], [5.59, 8.501, 23.908], [2.096, 4.693, 22.367], [9.093, 6.056, 23.847], [5.595, 3.254, 23.894], [9.234, 10.412, 9.843], [0.871, 10.019, 18.24], [8.91, 9.825, 14.339], [3.874, 3.555, 14.706], [0.927, 6.276, 15.665], [3.004, 0.496, 16.074], [7.576, 6.175, 15.98], [9.56, 0.371, 16.539], [4.646, 0.941, 14.499], [0.655, 7.587, 18.014], [4.274, 0.197, 18.037], [8.324, 5.977, 13.474], [4.667, 7.561, 13.404], [7.465, 5.126, 18.278], [7.304, 1.152, 14.194], [7.857, 3.259, 13.437]]}, "structure_after_r2SCAN": {"cell_angstrom": [10.5, 10.5, 29.0], "elements": "O O Si O O O O O O Si Si O Si Si Si O O O Si O O O Si O O O Si Si O O Si O O O Si O Si O O Si O O O O O Si O Si O Si Si O O Si Si Si O O O O O Si O O O O Si Si O O O O Hf O O Hf Hf O O Hf O O O Hf O O O O O O O O O Hf O O O Hf Hf O O Hf O Hf O O Hf O Hf O Hf O O O Hf O Hf Hf O O O O O Hf Hf O Hf Hf Hf Hf O O O O O O Hf O O O O Hf O O Ba O Sr Ba Ba Sr Sr O O O O O Ba O O Sr", "tags": "0111101110000010111110111110000101101110001000100110001101101110110101012112212111112221121122221122211112222121211112222211211211111122112222221111111111111111", "positions_angstrom": [[4.499, 5.243, 7.917], [0.107, 3.368, 11.756], [5.956, -0.097, 13.727], [5.36, 6.898, 16.557], [10.182, 8.994, 11.917], [5.368, 9.921, 7.746], [8.012, 6.891, 10.888], [8.562, 1.797, 11.294], [10.454, 6.352, 11.701], [0.792, 3.009, 8.567], [7.914, 2.068, 6.293], [8.447, 5.785, 8.426], [2.76, 0.124, 5.552], [0.438, 2.083, 5.782], [7.78, 7.08, 9.258], [2.792, 8.955, 5.139], [3.513, 3.762, 11.484], [8.335, 8.463, 8.776], [5.108, 4.165, 11.667], [1.467, 3.83, 13.895], [1.076, 7.92, 9.751], [0.823, 3.657, 5.398], [2.68, 7.989, 10.151], [6.33, 1.038, 9.708], [5.421, 4.249, 16.317], [8.476, 4.442, 11.113], [0.861, 2.68, 13.006], [3.788, 9.513, 7.94], [1.086, 4.467, 7.848], [6.609, 2.054, 5.288], [2.963, 7.455, 5.97], [3.667, 6.721, 9.966], [4.731, 3.863, 5.662], [6.267, 8.842, 14.028], [4.957, 5.989, 9.286], [4.02, 1.155, 5.134], [2.819, 2.388, 10.958], [5.352, 4.968, 13.005], [2.252, 7.961, 11.778], [8.201, 5.135, 6.969], [9.337, 1.757, 5.54], [6.716, 5.608, 6.4], [2.02, 1.778, 12.234], [8.079, 3.522, 6.997], [2.84, 0.066, 7.172], [6.01, 0.874, 8.162], [6.141, 7.032, 9.024], [5.057, 2.26, 5.82], [9.622, 5.495, 6.199], [9.317, 3.096, 10.818], [5.525, 1.239, 11.101], [3.342, 8.028, 7.447], [1.396, 0.926, 5.092], [5.08, 5.308, 6.388], [1.914, 8.209, 17.451], [8.857, 5.872, 11.846], [7.493, 1.018, 7.483], [1.858, 6.979, 20.012], [3.986, 1.344, 10.594], [1.676, 6.366, 5.987], [5.526, 4.85, 10.277], [4.407, 5.548, 16.494], [9.852, 2.946, 9.285], [4.261, 6.503, 5.589], [3.382, 9.329, 9.529], [5.857, 2.68, 11.832], [0.707, 5.04, 6.336], [0.583, 7.818, 11.374], [0.707, 1.94, 7.364], [1.937, 2.603, 9.619], [5.08, 1.998, 7.433], [5.831, -0.002, 12.038], [9.145, 4.157, 22.027], [5.584, 9.616, 19.881], [3.381, 5.596, 15.264], [3.894, 1.57, 23.132], [7.394, 1.571, 23.134], [3.341, 7.816, 18.182], [5.642, 5.519, 23.507], [3.54, 6.167, 19.587], [3.952, 2.368, 17.941], [3.532, 5.103, 17.817], [9.29, 9.698, 19.639], [9.355, 8.685, 17.558], [0.39, 8.293, 21.751], [9.146, 2.714, 23.556], [3.893, 8.292, 21.748], [2.213, 8.296, 15.857], [9.022, 1.741, 19.751], [3.897, 5.571, 21.548], [8.968, 7.598, 15.992], [10.391, 1.672, 13.845], [7.388, 8.291, 21.749], [9.138, 9.405, 22.034], [7.391, 5.572, 21.548], [9.139, 0.271, 23.506], [7.34, 9.337, 17.888], [0.294, 5.912, 19.395], [5.641, 9.409, 22.037], [7.398, 3.042, 21.74], [2.142, 2.712, 23.55], [0.539, 0.382, 19.474], [5.715, 1.656, 19.678], [5.431, 8.563, 18.09], [9.129, 4.528, 19.922], [0.394, 5.573, 21.547], [5.646, 4.159, 22.025], [5.642, 0.274, 23.513], [0.39, 6.816, 23.137], [9.168, 3.189, 16.059], [3.892, 6.817, 23.137], [0.202, 1.882, 17.976], [9.137, 7.96, 23.561], [5.626, 6.946, 19.334], [9.066, 3.189, 18.304], [2.166, 4.465, 19.836], [7.348, 5.844, 19.515], [0.392, 1.569, 23.131], [2.141, 5.517, 23.503], [3.896, 3.041, 21.738], [2.142, 0.27, 23.504], [0.389, 0.322, 21.547], [0.357, 4.474, 17.91], [7.443, 0.496, 19.37], [7.388, 6.816, 23.138], [2.123, 1.774, 19.569], [10.382, 1.667, 15.916], [2.141, 9.404, 22.032], [5.784, 3.185, 18.241], [2.048, 3.151, 18.151], [8.944, 6.987, 18.987], [7.376, 1.976, 17.853], [1.84, 2.25, 16.153], [2.242, 9.855, 19.999], [3.899, 0.322, 21.55], [2.141, 7.96, 23.56], [3.922, 0.664, 19.452], [5.713, 4.389, 19.854], [7.389, 0.322, 21.55], [0.394, 3.042, 21.736], [5.639, 7.963, 23.566], [2.145, 4.156, 22.025], [9.142, 5.519, 23.505], [5.644, 2.716, 23.552], [9.385, 10.353, 9.735], [1.014, 9.578, 17.828], [8.768, 9.291, 14.11], [3.858, 3.119, 14.443], [0.681, 5.772, 15.37], [2.946, 0.081, 15.871], [7.448, 5.787, 15.628], [9.602, -0.15, 16.223], [4.549, 0.47, 14.266], [0.681, 7.148, 17.687], [4.318, -0.317, 17.713], [8.543, 5.702, 13.408], [4.213, 7.405, 13.673], [7.487, 4.63, 17.924], [7.251, 0.772, 14.126], [8.009, 2.847, 13.504]]}, "run_times": ["melt and quench of 2 cells with the learned potential PET-MAD, 64 runs (160 atoms): 2,020 to 5,320 s each on 4 vCPUs (AMD EPYC, Intel Xeon).", "r²SCAN relaxation, 127 runs (160 atoms): 115 to 1,219 s each on 16 vCPUs (AMD EPYC, Intel Xeon).", "HSE06 single point, 4 runs (160 atoms): 393 to 486 s each on 16 vCPUs (AMD EPYC)."]}